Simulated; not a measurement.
{"molecule": "AcOMe", "what": "The cross section and rate for the ionisation of methyl acetate by electrons, with its polarisability, in the gas", "formula": "C3H6O2", "smiles": "COC(C)=O", "about": "Each species is calculated as one molecule in vacuum, in its lowest form found. Molecules are chosen to fill series, and some have never been made.", "series": ["The ions of esters, in the gas"], "method": {"structure": "The lowest form found of the neutral, a singlet, from starts that the learned potential OrbMol-v2 proposed. It was relaxed in ωB97X-D3(BJ), in PySCF.", "cross_section": "The binary-encounter-Bethe (BEB) model of Kim and Rudd (Phys. Rev. A 50, 3954), a formula with no fitted constant, on the binding and kinetic energies of Hartree–Fock orbitals from PySCF 2.15.1. Those are in def2-TZVP. The level with the largest share (99%) of the orbital that ωB97X-D3(BJ)'s ion lacks is moved to ωB97M-V's vertical ionisation energy, as is any that lies above that, and the others keep Hartree–Fock's energies, which are often too deep. The rates depend strongly on those levels, so they're rougher than the peak. It's the total over all the ions that a collision gives, but leaves out excitation followed by autoionisation. Orbitals of like energies are listed together.", "on_G₀W₀'s_levels": "The same sum, on ωB97X-D3(BJ)'s orbitals in that basis, with their binding energies from PySCF's G₀W₀ (density-fitted, by analytic continuation), and with no level moved. Each estimates a band of the photoelectron spectrum, without spin–orbit coupling, though beyond about 20 eV a real band often breaks up into satellites. Levels that DFT puts deeper than 40 eV only keep DFT's energies, and are marked so. A level's make-up is Löwdin's, in the free atoms' orbitals.", "dipole_and_polarisability": "ωB97M-V without its VV10 term, in PySCF, with all electrons in x2c-TZVPPall and diffuse functions. The polarisability is the electronic part alone, from the dipole in small static fields."}, "checks_against_measurements": ["On 13 measured peak cross sections of main-group molecules (etchants, CO2 and halides of Si, Ga, Ge and Sn), BEB on Hartree–Fock's levels is off by a mean of 1.54 Å² (20.6%), and it misses the limits that were set beforehand (20% in values, 50% in their differences, and 85% of those with the right sign). Its mean signed error is -9.8%, and its largest is 3.71 Å². Its differences between related molecules are 38% off, and 10 of the 11 that are clearly not zero have the right sign. On those 13, BEB on G₀W₀'s levels is off by 22.7%, and misses the limits too. On 7 more (alcohols, oxides of nitrogen and C2H2), which are too few to judge, the two are off by 12.5% and 20.6%, or 16.1% and 19.5% with a rough value for SiMe4.", "The rates, and the cross sections away from the peak, aren't checked.", "On 240 measured photoelectron bands up to 20 eV, of 50 small closed-shell molecules with no metal (matched in order), G₀W₀ is off by a mean of 0.24 eV (1.6%) and at most 1.0 eV, which passes the limit of 3% that was set beforehand. On 58 measured first bands of closed shells, many with heavy atoms, G₀W₀ is off by a mean of 0.15 eV (1.3%) and at most 0.5 eV, which passes the limit of 3% that was set beforehand. Radicals' aren't checked.", "On 16 measured polarisabilities (of hydrides, halides, three metallocenes and OsO4), ωB97M-V is off by a mean of 0.31 Å³ (3.6%), which passes the limit of 6% that was set beforehand, as do its trends. Its mean signed error is -2.2%, and its largest is 0.93 Å³. Its differences between related molecules are 11% off, and 23 of the 23 that are clearly not zero have the right sign."], "vertical_ionisation_energy_eV": {"ωB97M-V": 10.45, "PBE0-D3(BJ)": 10.31, "r²SCAN-D4": 10.19, "B2GP-PLYP-D3(BJ)": 10.54, "CCSD(T)": 10.59}, "Hartree–Fock_orbitals_[binding_eV,kinetic_eV,electrons]": [[12.2, 63.0, 2, "moved to the ionisation energy"], [12.6, 57.5, 2], [14.2, 40.1, 2], [14.4, 50.8, 2], [15.2, 35.6, 2], [16.1, 38.6, 2], [16.2, 28.3, 2], [18.4, 39.1, 2], [18.4, 53.8, 2], [18.9, 45.3, 2], [21.1, 54.3, 2], [25.8, 41.0, 2], [28.1, 39.9, 2], [37.0, 76.1, 2], [39.7, 67.4, 2], [307.5, 436.0, 6], [559.8, 794.4, 4]], "BEB_cross_section_Å²": {"12 eV": 0.119, "15 eV": 0.541, "20 eV": 2.19, "30 eV": 5.35, "50 eV": 8.45, "70 eV": 9.45, "100 eV": 9.6, "200 eV": 8.06, "500 eV": 4.93, "1000 eV": 3.04}, "its_peak": {"eV": 88, "Å²": 9.64}, "BEB_rate_coefficient_for_Maxwellian_electrons_m³_per_s": {"kT = 2 eV": {"value": 9.3e-17, "with_the_methods'_highest_and_lowest_ionisation_energies": [8.8e-17, 1e-16]}, "kT = 3 eV": {"value": 9.6e-16, "with_the_methods'_highest_and_lowest_ionisation_energies": [9.4e-16, 1e-15]}, "kT = 5 eV": {"value": 8e-15, "with_the_methods'_highest_and_lowest_ionisation_energies": [7.9e-15, 8.2e-15]}, "kT = 10 eV": {"value": 5.2e-14, "with_the_methods'_highest_and_lowest_ionisation_energies": [5.1e-14, 5.2e-14]}}, "on_G₀W₀'s_levels": {"G₀W₀_levels_[binding_eV,kinetic_eV,electrons,make-up]": [[10.8, 65.3, 2, "86% O 2p"], [11.5, 60.7, 2, "83% O 2p"], [13.2, 56.8, 2, "54% O 2p, 20% C 2p"], [13.5, 41.5, 2, "42% C 2p, 33% O 2p"], [14.4, 36.2, 2, "57% C 2p, 30% H 1s"], [15.0, 39.6, 2, "49% C 2p, 24% H 1s"], [15.3, 29.0, 2, "60% C 2p, 31% H 1s"], [16.6, 58.0, 2, "55% O 2p"], [17.0, 38.8, 4, "47% C 2p, 32% O 2p"], [19.2, 52.1, 2, "31% O 2p, 26% C 2p"], [23.2, 42.2, 2, "44% C 2s, 32% H 1s"], [24.9, 41.4, 2, "46% C 2s, 21% H 1s"], [31.5, 77.2, 2, "62% O 2s, 26% C 2p"], [34.0, 67.6, 2, "55% O 2s, 24% C 2s"], [281.3, 435.5, 6, "99% C 1s", "DFT's"], [523.3, 793.8, 4, "100% O 1s", "DFT's"]], "BEB_cross_section_Å²": {"12 eV": 0.116, "15 eV": 0.725, "20 eV": 2.8, "30 eV": 6.33, "50 eV": 9.64, "70 eV": 10.6, "100 eV": 10.7, "200 eV": 8.88, "500 eV": 5.4, "1000 eV": 3.32}, "its_peak": {"eV": 86, "Å²": 10.8}, "BEB_rate_coefficient_for_Maxwellian_electrons_m³_per_s": {"kT = 2 eV": 1.1e-16, "kT = 3 eV": 1.2e-15, "kT = 5 eV": 9.8e-15, "kT = 10 eV": 6.1e-14}, "agreement": "Its first level, at 10.75 eV, is 3% above ωB97M-V's vertical ionisation energy. Its peak is 12% above that on Hartree–Fock's levels, and its rate at kT = 3 eV is 25% above theirs."}, "in_ωB97M-V": {"dipole_moment_D": 1.89, "mean_polarisability_Å³": 6.84}, "atoms_in_ωB97X-D3(BJ)_Å": "C 0.000 0.000 0.000; O -1.364 -0.296 0.322; C -2.280 0.306 -0.460; C -3.678 -0.061 -0.038; O -1.992 1.038 -1.371; H 0.227 -0.310 -1.021; H 0.600 -0.562 0.713; H 0.191 1.070 0.096; H -3.836 0.226 1.003; H -4.394 0.447 -0.681; H -3.810 -1.142 -0.108", "run_times": ["ωB97X-D3(BJ) relaxations of a neutral species, with its vibrations, and its single points in four functionals and with spin–orbit coupling, and its ions at that structure, its Hartree–Fock orbitals and its dipole in small fields, in PySCF (11 atoms): 554 s on 4 vCPUs (Intel Xeon).", "ωB97X-D3(BJ) single points of a neutral and its cation, with the neutral's Hartree–Fock orbitals and G0W0 levels, in PySCF (11 atoms): 33 s on 4 vCPUs (AMD EPYC)."]}